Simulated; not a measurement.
{"fragment": "SiH3SiH2", "formula": "Si2H5", "covered_by": "I*, 10 in the cell, or 6.5 a nm²", "face": "TaSi₂(10-12)", "about": "Part of a network of reactions for the thermal atomic layer deposition of TaSi2 on itself. The slab was cut from the crystal at rev-vdW-DF2's lattice (a = 4.800, c = 6.586 Å), and is 7.6 Å thick, with its lowest 52% of atoms held and Si outermost. In rev-vdW-DF2 it had the lowest surface energy of 24 endings of 6 low-index faces that aren't polar, each in its smallest cell, at chemical potentials midway between those of the film's equilibria with its two neighbouring solids. In rev-vdW-DF2's tests of this slab with Cl, CO and an adatom, a finer k-mesh than the energies' moved an energy of adsorption by up to 0.009 eV (0.6%), a wider cell (where the site was the same) by 0.01 eV (0.7%), and more held layers by 0.06 eV (3.8%), where the percentages are of those energies' mean size.", "method": "Plane-wave PAW DFT in our DFT code. rev-vdW-DF2 made the structures and vibrations, from starts that learned potentials proposed, and r²SCAN+rVV10, optB88-vdW and RPBE are single points on those structures. optB88-vdW is close kin to rev-vdW-DF2, so their agreement shows little. RPBE has no dispersion, so it binds large fragments too weakly, to the slab and to each other. A star marks what is adsorbed. Energies are electronic, with no zero-point energy unless they say so. PET-MAD ran with D3 dispersion. The slab is Ta27Si60, with its lowest 45 atoms held, in a cell of 1.53 nm² by 25 Å, with a dipole correction. Its k-mesh is 2×2 shifted for structures and 3×3 shifted for energies, which are extrapolated from a Gaussian smearing of 0.2 eV. Each energy had a search for lower electronic states. rev-vdW-DF2's also tested for a magnet, and the other methods have spin only where it found one. In a bond or a structure the slab's atoms are marked (s) and the layer's (l), and z is from the slab's highest atom under the layer alone. Atoms count as bonded within 1.22 times the sum of their covalent radii plus 0.1 Å, and hollows of different stacking aren't told apart. Wavenumbers are with the slab held still, so by the reduced mass the stretch of a bond to one of its atoms is too low, by up to about half where that atom is much the lighter. The layer is held still too, so the stretch of a heavy atom's bond to one of its light atoms can be several times too low. The layer's copies are spectators, and whatever the equation names is added to them. Every structure has that same count, which stay whole on the slab but are arranged anew, and its energy is taken against the layer alone, as its own search arranged it, which needn't be the lowest way. What is added can squeeze the spectators into the rest of a small cell, which can cost more than on a wide face at this coverage. Only a metal atom that is added, bare or in a complex, may bond to spectators, and not if one of its ligands is their like. Any other bond to one counts as another species, and so as another step. Whether such a layer would form, or last at a process's temperature, isn't tested here.", "the_layer_alone_in_rev-vdW-DF2": {"copies_by_their_bonds": {"I to 1 Si and 1 Ta": 5, "I to 1 Si": 4, "I to 1 Ta": 1}, "it_rebuilds_the_face": "It moves atoms of the slab by up to about 0.8 Å."}, "known_errors": ["Against 9 binding energies of H, O and small molecules on Ru, Rh and Ir, derived from measurements, the mean absolute error was 0.33 eV (29% of the mean size) in rev-vdW-DF2, 0.49 (43%) in r²SCAN+rVV10, 0.33 (29%) in optB88-vdW and 0.29 (25%) in RPBE. In rev-vdW-DF2, all of them were too strong. RPBE's error is mostly that of NH₃ and two alkanes, which it binds too weakly or not at all. In rev-vdW-DF2, 7 differences between them of over 0.2 eV (0.61 on average) were 25% off, and 100% had the right sign. So rev-vdW-DF2 missed our pass mark (0.2 eV and 25%, with differences under 50% off and 85% right in sign). Trends between faces are barely tested. No measured case had a halogen, a precursor or a large ligand, or was on Mo or a compound.", "That check is of clean faces. Among spectators only two values were checked, water's binding among O on Ru and CO's barrier to burning among O on Rh (with 0.44 of a layer, against the measured 0.5), and the mean absolute error was 0.18 eV (20% of the mean size) in rev-vdW-DF2, 0.33 (37%) in r²SCAN+rVV10, 0.18 (21%) in optB88-vdW and 0.27 (30%) in RPBE. These are too few for a pass.", "A lower arrangement may exist. A fragment that is no step's reactant has seldom had such a start.", "Of 161 random states and tops on covered faces, a search twice as long from another seed found one lower by over 0.1 eV for 29 (18%), by 1.12 eV at most, and only a higher one for 25. It found one for 1 of the 2 that had none.", "In 14 random cases with no spin in the narrower cells, VASP's r²SCAN+rVV10 gave the saddles' heights over their two ends within 0.008 eV of this program's on average (1.0% of their mean size), and 0.04 eV at worst."], "search": "The learned potential PET-MAD relaxed 56 starts, and then 48 changes to the lowest. One more had DFT's state on the clean face, held while the spectators settled. Some were set aside, as a spectator rose out of contact with the slab (14 starts); it bonded to a spectator (10 starts); two spectators came within bonding distance (10 starts); one of the slab's atoms left its site (2 starts); it broke up (1 start). Another learned potential relaxed the lowest again. DFT relaxed 6 of the proposed structures.", "reaction": "2 SiH4(g) → SiH3SiH2* + 1.5 H2(g)", "its_energy_eV": {"covered": {"rev-vdW-DF2": 0.62, "r²SCAN+rVV10": 0.69, "optB88-vdW": 0.75, "RPBE": 1.88, "range": "1.26 eV, 128% of their mean size (0.13 eV without RPBE)", "signs": "agree"}, "clean": {"rev-vdW-DF2": -1.4, "r²SCAN+rVV10": -1.56, "optB88-vdW": -1.0, "RPBE": -0.46}}, "rise_from_the_clean_face_eV": {"rev-vdW-DF2": 2.02, "r²SCAN+rVV10": 2.25, "optB88-vdW": 1.75, "RPBE": 2.34, "range": "0.59 eV, 28% of their mean size (0.50 eV without RPBE)", "signs": "agree"}, "in_rev-vdW-DF2": {"bonded": "Si to 1 Si", "bonded_on_the_clean_face": "Si to 2 Si and 1 Ta; H to 1 Ta (×3); Si to 2 Si and 2 Ta", "bonds_to_the_slab_Å": {"Si1–Si(s)": [2.38]}, "own_bonds_Å": {"Si1–H2": 1.49, "Si1–H3": 1.5, "Si1–Si4": 2.36, "Si4–H5": 1.5, "Si4–H6": 1.5, "Si4–H7": 1.5}, "bader_charge_e": -0.0, "bader_charges_e": {"Si1": 1.31, "H2": -0.65, "H3": -0.64, "Si4": 1.92, "H5": -0.64, "H6": -0.65, "H7": -0.65}, "work_function_eV": {"the_layer_alone": 4.92, "with_it": 4.81}, "wavenumbers_cm-1": "41 68 116 150 158 259 415 436 471 532 646 664 839 871 908 913 2084 2126 2141 2145 2150", "to_the_nearest_spectators_Å": ["H3–I(l) 3.05", "Si1–I(l) 3.53", "Si4–I(l) 3.61"], "structure_Å": "Si1 0.00 0.00 2.07; H2 -1.47 -0.26 1.98; H3 0.72 -1.32 2.04; Si4 0.43 0.91 4.21; H5 -0.53 0.29 5.17; H6 0.24 2.40 4.27; H7 1.82 0.59 4.64; Si(s) 0.58 1.14 0.07; I(l) 1.76 -4.13 1.48; I(l) -2.13 2.79 1.77; I(l) 2.42 2.66 1.76"}, "doubts": ["Some of these results are doubtful; see the notes after them."], "notes_on_the_results": {"doubts": ["SiH3SiH2*, with the layer, moves an atom of the slab by about 0.81 Å, so it doesn't simply lie on the face as that was cut.", "In rev-vdW-DF2 2 of 6 starts of SiH3SiH2* didn't stay as they were. The lowest of those bonded to a spectator, or changed or pushed off one, 0.11 eV below the given state, which may be short-lived."]}, "run_times": ["a search for a fragment's layers with the learned potential PET-MAD (103 atoms): 1,424 s on 16 vCPUs (AMD EPYC).", "anneals by molecular dynamics, and relaxations with a learned potential, and not DFT (97 atoms): 120 s on one shared H100.", "relaxations with a learned potential, and not DFT, 2 runs (97 to 104 atoms): 1 to 2 s each on one shared H100.", "rev-vdW-DF2 relaxation of a slab in our DFT code, 11 runs (97 to 104 atoms): 125 to 395 s each on 16 vCPUs (AMD EPYC, Intel Xeon).", "rev-vdW-DF2 single point on a slab in our DFT code, with a search for lower electronic states, 5 runs (97 to 104 atoms): 39 to 589 s each on 16 vCPUs (AMD EPYC).", "a search for a fragment's poses with the learned potential PET-MAD (94 atoms): 172 s on 16 vCPUs (AMD EPYC).", "a search for a fragment's poses among spectators with the learned potential PET-MAD (104 atoms): 619 s on 16 vCPUs (AMD EPYC).", "a search for spectators' places around a held fragment with the learned potential PET-MAD (104 atoms): 309 s on 16 vCPUs (Intel Xeon).", "r²SCAN+rVV10 single point on a slab in our DFT code, with a search for lower electronic states, 2 runs (97 to 104 atoms): 268 to 289 s each on 16 vCPUs (AMD EPYC).", "optB88-vdW single point on a slab in our DFT code, with a search for lower electronic states, 2 runs (97 to 104 atoms): 102 to 116 s each on 16 vCPUs (AMD EPYC).", "RPBE single point on a slab in our DFT code, with a search for lower electronic states, 2 runs (97 to 104 atoms): 97 to 106 s each on 16 vCPUs (AMD EPYC).", "rev-vdW-DF2 force constants of an adsorbate by finite differences in our DFT code, 2 runs (104 atoms): 446 to 748 s each on 16 vCPUs (AMD EPYC)."]}